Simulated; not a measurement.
{"formula": "V2GeC", "space_group": "P6_3/mmc", "property": "vacancy", "of": {"defect": "V vacancy", "charge": 0}, "method": {"name": "r²SCAN supercell, relaxed in a fixed cell", "program": "dft", "known_error": "In 25 pure metals the vacancy's energy was 0.3 eV from the measured one on average and up to 1.1 eV off; no alloy or metallic compound was checked, and of magnetic compounds only two oxides, whose O vacancies were 0.3 and 0.9 eV too high."}, "notes": ["It is in a supercell of 96 atoms that repeats every 10.4 Å.", "In the compound the chemical potential of V is at most its element's, and wherever it is lower, the vacancy costs less by as much."], "structure": {"cell": {"a": 3.001, "c": 12.031}, "sites": [["V", "4f", "1/3", "2/3", 0.5888], ["Ge", "2c", "1/3", "2/3", 0.25], ["C", "2a", 0, 0, 0]], "relaxed_in": "r²SCAN", "starting_structure": "a calculated one from the Materials Project"}, "values": {"formation_energy_with_its_atom_put_in_its_element_eV": 2.89, "the_same_with_no_atom_moved_eV": 3.17, "element_as": "bcc V (space group Im-3m)", "change_of_net_moment_muB": 0.0}, "ground_state": {"method": "r²SCAN", "program": "dft", "energy_above_hull_meV_per_atom": 0, "magnetic_order": "none"}, "notes_on_the_results": {"notes": ["Relaxing moves the nearest atoms: 3 C by 0.01 Å outwards.", "A learned potential (PET-OMat) gave DFT its first guess, and found no other low minimum by pushing the atoms around this vacancy."]}, "run_times": {"this_property": ["The learned potential PET-OMat, relaxations of a supercell with a vacancy (95 atoms, 1 defect position): 29 s on 16 vCPUs (Intel Xeon).", "r²SCAN relaxation in a fixed cell, 2 runs (3×3×3 k-mesh, 4 steps): 59 s (96 atoms) and 74 s (95 atoms) on 16 vCPUs (AMD EPYC).", "r²SCAN single point, 4 runs (95 atoms): from 54 s (3×3×3 k-mesh) to 2.6 min (180 k-points) on 16 vCPUs (AMD EPYC), summing to 7.1 min.", "r²SCAN single point, 2 runs (8 atoms): 5 s (324 k-points) and 9 s (2,160 k-points) on 4 vCPUs (Intel Xeon 6975P-C).", "Together these used 2.6 vCPU-hours.", "Its runs, timed or not, include those on the perfect crystal, but not any shared ones behind its element's energy."]}}